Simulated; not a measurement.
{"series": "The residual resistivity of CuAl2 (θ phase) with B between the sites (begun at the place that a DFT search chose)", "what_changes": "their number", "about": "These values are gathered from the members' own records, and the series may have further members that aren't given here. A pair of members is compared in the methods that have both. The methods disagree on it if two put it in opposite orders, each by more than any stated margin, and it's otherwise too close to tell if one is within that margin. Signs are counted likewise. A percentage is null where the mean size is within the margin. Agreement between methods doesn't show that they're right.", "quantities": [{"quantity": "the residual resistivity, in µΩ·cm", "methods_and_checks": ["The Kubo–Greenwood formula on plane-wave DFT in VASP, with our own extrapolation from an added scattering rate η to none, in three random supercells of about 200 sites, with their atoms at rest after relaxations by a learned potential and then PBEsol. The cells' scatter leaves a value unsure by several per cent or more, in all the methods alike, so close members' order is unsure. We didn't calculate whether a crystal would hold so much disorder. We compared about 680 of our results with about 3 defects for each 100 sites, in PBEsol, with the dilute limit by another method and program, which they needn't match exactly. In hosts with ample carriers, about 530 defects with no spin gave a median of 0.99 times that limit, with four fifths between 0.78 and 1.22 times, and all between 0.3 and 2.5. Another 70 weak scatterers, whose limit is under 5 µΩ·cm, gave 0.8 to 2.3 times, and 34 that were run with spin 0.2 to 1.9. In semimetals and other hosts with few carriers, 46 gave 0.1 to 3.3 times. That leaves out the cases that we call unresolved and ten whose guests lay in another place, and no larger amount was compared. The functionals share these errors, so their spread is no bound on them. This method narrowly passed its lab check on crystals. r²SCAN (or PBEsol, for three with moments) was off by a factor of 1.32 on average, where our limit for passing is 1.35, against the measured residual resistivities of 21 crystals with 2 to 26% of vacancies or solutes. It gave 0.6 to 1.3 times the measured value, but 3.5 times for one nitride whose perfect crystal is unstable. It put in the right order all ten pairs that differ only in amount, and whose measured values differ by over 20%. None had interstitials or exchanged atoms, and none was of NiAl, TiN, Ru, Mo, Rh or Ir."], "members": [{"member": "2.9 for each 100 of all its sites", "r²SCAN": 15.9, "PBEsol": 14.5, "LDA": 14.3}, {"member": "6.2 for each 100 of all its sites", "note": "A cell changed its shape by 4%, which a film's surroundings might not allow.", "r²SCAN": 40.8, "PBEsol": 38.1, "LDA": 37.8}, {"member": "11.9 for each 100 of all its sites", "note": "A cell changed its shape by 7%, which a film's surroundings might not allow.", "r²SCAN": 75.9, "PBEsol": 72.2, "LDA": 72.2}], "agreement": {"margin": 2.0, "all methods": {"on_each_member's_sign": {"agree": 3, "disagree": 0}, "on_each_pair's_order": {"agree": 3, "disagree": 0}}, "PBEsol against r²SCAN": {"on_each_member's_sign": {"agree": 3, "disagree": 0}, "on_each_pair's_order": {"agree": 3, "disagree": 0}, "mean_difference": -2.6, "mean_absolute_difference_as_percent_of_the_mean_size": 5.9, "mean_absolute_difference_in_changes_between_members_as_percent_of_their_mean_size": 3.8}, "LDA against r²SCAN": {"on_each_member's_sign": {"agree": 3, "disagree": 0}, "on_each_pair's_order": {"agree": 3, "disagree": 0}, "mean_difference": -2.77, "mean_absolute_difference_as_percent_of_the_mean_size": 6.3, "mean_absolute_difference_in_changes_between_members_as_percent_of_their_mean_size": 3.5}}}]}